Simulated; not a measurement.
{"formula": "Sr3In2GeSi", "space_group": "Imm2", "property": "electric field gradients and quadrupole couplings", "method": {"name": "r²SCAN", "program": "dft", "known_error": "In our tests on 74 crystals, 83 quadrupole couplings of various elements lay typically 10% from the measured ones, and within 25% four times in five, though small ones can be far off."}, "notes": ["The gradients are for atoms at rest. Vzz is the tensor's principal value of largest size. A coupling is the size of eQVzz/h, for the isotope's tabulated quadrupole moment Q (Stone, IAEA, INDC(NDS)-0833, 2021). A site's number counts its element's sites in the structure's order.", "Spin–orbit coupling is left out, which can move the gradients at and beside In. In our tests it moved some heavy elements' by next to nothing, and Bi's in Bi₂Se₃ by over half."], "caution": "Some of these results are doubtful; see the notes after them.", "structure": {"cell": {"a": 4.36, "b": 4.882, "c": 19.999}, "sites": [["Sr", "2a", 0, 0, 0], ["Sr", "2a", 0, 0, 0.3731], ["Sr", "2b", 0, 0.5, 0.6856], ["In", "2b", 0, 0.5, 0.1162], ["In", "2b", 0, 0.5, 0.2556], ["Ge", "2a", 0, 0, 0.835], ["Si", "2a", 0, 0, 0.5399]], "relaxed_in": "r²SCAN", "starting_structure": "a calculated one from the Open Quantum Materials Database"}, "values": {"sites": {"Sr1": {"Vzz_1e21_V_per_m2": 0.42, "asymmetry": 0.01, "isotope": "87Sr", "quadrupole_coupling_size_MHz": 3.06, "highest_NQR_line_MHz": 0.51}, "Sr2": {"Vzz_1e21_V_per_m2": 0.53, "asymmetry": 0.03, "isotope": "87Sr", "quadrupole_coupling_size_MHz": 3.89, "highest_NQR_line_MHz": 0.647}, "Sr3": {"Vzz_1e21_V_per_m2": -4.31, "asymmetry": 0.25, "isotope": "87Sr", "quadrupole_coupling_size_MHz": 31.8, "highest_NQR_line_MHz": 5.27}, "In1": {"Vzz_1e21_V_per_m2": 3.23, "asymmetry": 0.23, "Vzz_axis": "along b", "isotope": "115In", "quadrupole_coupling_size_MHz": 60.3, "highest_NQR_line_MHz": 10.0}, "In2": {"Vzz_1e21_V_per_m2": -2.99, "asymmetry": 0.92, "Vzz_axis": "along c (towards a neighbouring In)", "isotope": "115In", "quadrupole_coupling_size_MHz": 55.8, "highest_NQR_line_MHz": 8.64}, "Ge": {"Vzz_1e21_V_per_m2": -4.83, "asymmetry": 0.08, "isotope": "73Ge", "quadrupole_coupling_size_MHz": 22.9, "highest_NQR_line_MHz": 3.81}, "Si": {"Vzz_1e21_V_per_m2": -1.7, "asymmetry": 0.37}}}, "ground_state": {"method": "r²SCAN", "program": "dft", "energy_above_hull_meV_per_atom": 53, "magnetic_order": "none"}, "notes_on_the_results": {"notes": ["By Löwdin's projections, In1's p orbital along the axis of Vzz holds 0.84 electrons, and the two across it 0.71 each on average; In2's p orbital along the axis of Vzz holds 0.72 electrons, and the two across it 0.74 each on average. These counts move charge from anions to cations, so they compare only between sites with like neighbours, and to about 0.03 electron. In our tests an imbalance of under 0.2 electron followed the gradient poorly.", "At Sr1, Sr2, Sr3, Ge and Si, a coarser mesh of k-points may change the gradient by up to a quarter, or by 0.04 × 10²¹ V/m² where it is small.", "Where the asymmetry is near 1, Vzz's sign and axis say little."]}, "run_times": {"this_property": ["r²SCAN single point with electric field gradients, 2 runs (7 atoms): 13 s (1,125 k-points) and 35 s (2,160 k-points) on 16 vCPUs (AMD EPYC).", "r²SCAN single point (7 atoms, 480 k-points): 42 s on 4 vCPUs (AMD EPYC).", "Together these used 16 vCPU-minutes."]}}